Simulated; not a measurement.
{"formula": "CaSc2Au4Zn", "space_group": "R-3m", "property": "relaxed structure and formation energy", "method": {"name": "r²SCAN", "program": "our DFT code", "known_error": "On alloys and other crystals with few anions or none in our tests, it missed measured formation enthalpies by 0.05 eV per atom and volumes by 1.5% on average. Its competing phases and elements may have used any of our builds. Put on one zero, their energies agreed within 0.13 meV per atom in nine of ten, but about one magnetic run in fifty ended in another state."}, "notes": ["A learned potential took the relaxation's first steps, and DFT finished it. No distortion of lower symmetry was looked for, except any that an order of spins or orbitals brings, so the crystal may be unstable against one.", "The values with spin–orbit coupling rest on a further run, with no atom moved. All the others leave it out. In our tests on six compounds, our DFT code and VASP differed by 0.01 eV per atom on average in the coupling's effect on the formation energy.", "The hull is built from a list of measured and predicted phases of these elements, in the same method. Most of those were relaxed by a learned potential and then loosely by DFT, which in a few left the potential's cell as it was.", "In our tests the cohesive energies of 22 transition metals missed by 0.4 eV per atom on average, and a compound carries its elements' errors in proportion.", "The states at the Fermi level are averaged over about 0.1 eV.", "A label such as Au1 counts that element's sites, in the structure's order.", "Our list of phases has no other structure of this formula, so none was compared."], "values": {"formation_energy_eV_per_atom": -0.696, "energy_above_hull_meV_per_atom": 96, "cohesive_energy_eV_per_atom": 3.86, "band_gap_eV": 0.0, "states_at_fermi_level_per_eV_per_atom": 0.55, "unenhanced_sommerfeld_coefficient_mJ_per_K2_per_mol_of_atoms": 1.3, "density_g_per_cm3": 10.33, "volume_Å3_per_atom": 19.76, "magnetic_order": "none", "formation_energy_with_spin_orbit_eV_per_atom": -0.719, "band_gap_with_spin_orbit_eV": 0.0, "states_at_fermi_level_with_spin_orbit_per_eV_per_atom": 0.62, "dimensions_of_bonding": 3, "is_polar": false, "nearest_neighbours_Å": {"Au–Zn": 2.67, "Sc–Au": 2.82, "Ca–Au": 3.09}, "neighbours": {"Ca": "8 Au (6 at 3.09 and 2 at 3.13 Å) and 6 Sc at 3.58 Å", "Sc": "7 Au (3 at 2.82, 3 at 2.83 and 1 at 2.85 Å), 3 Zn at 3.26 Å and 3 Ca at 3.58 Å", "Au1": "4 Sc (3 at 2.82 and 1 at 2.85 Å), 3 Zn at 2.89 Å, 1 Ca at 3.13 Å and 3 Au at 3.16 Å", "Au2": "1 Zn at 2.67 Å, 3 Sc at 2.83 Å, 3 Ca at 3.09 Å and 3 Au at 3.16 Å", "Zn": "8 Au (2 at 2.67 and 6 at 2.89 Å) and 6 Sc at 3.26 Å"}, "lowest_mixture_of_other_formulas": [{"formula": "ScAu2", "space_group": "I4/mmm", "share_of_atoms": 0.375, "formation_energy_eV_per_atom": -0.874, "structure_is_from": "the Materials Project"}, {"formula": "ScAuZn", "space_group": "P-62m", "share_of_atoms": 0.375, "formation_energy_eV_per_atom": -0.669, "structure_is_from": "OQMD"}, {"formula": "CaAu", "space_group": "P2_1/m", "share_of_atoms": 0.25, "formation_energy_eV_per_atom": -0.853, "structure_is_by_analogy": true}], "energy_above_that_mixture_meV_per_atom": 96}, "structure": {"cell": {"a": 4.685, "c": 24.951}, "sites": [["Ca", "3a", 0, 0, 0], ["Sc", "6c", 0, 0, 0.2395], ["Au", "6c", 0, 0, 0.1255], ["Au", "6c", 0, 0, 0.3932], ["Zn", "3b", 0, 0, 0.5]], "relaxed_in": "r²SCAN", "before_relaxation": {"source": "a calculated one from the Alexandria database", "space_group": "R-3m", "cell": {"a": 4.758, "c": 24.461}, "sites": [["Ca", "3a", 0, 0, 0], ["Sc", "6c", 0, 0, 0.2414], ["Au", "6c", 0, 0, 0.1251], ["Au", "6c", 0, 0, 0.3887], ["Zn", "3b", 0, 0, 0.5]]}}, "notes_on_the_results": {"notes": ["The formation energy is relative to fcc Ca, hcp Sc (ferromagnetic in r²SCAN, unlike the real metal; the moments lower that metal by about 40 meV per Sc atom), fcc Au and hcp Zn.", "No lower state came from starting with parallel or opposed spins."]}, "run_times": {"relaxation_and_ground_state": ["The learned potential PET-MAD, first guess at the structure, which DFT may not use (8 atoms): 9 s on 4 vCPUs (Intel Xeon).", "Our DFT code, r²SCAN single point, 10 runs: from 6 s (8 atoms, 242 k-points, light settings) to 22 s (16 atoms, 121 k-points, spin-polarised, light settings) on 4 vCPUs (Intel Xeon), summing to 2.0 min.", "Our DFT code, r²SCAN single point, 2 runs (16 atoms, 128 k-points, spin-polarised, light settings): 14 to 29 s each on 16 vCPUs (Intel Xeon).", "Our DFT code, r²SCAN relaxation (8 atoms, 256 k-points, 6 steps): 19 s on 4 vCPUs (Intel Xeon).", "Our DFT code, r²SCAN relaxation (8 atoms, 578 k-points, 5 steps): 10 s on 16 vCPUs (Intel Xeon).", "Our DFT code, r²SCAN single point with band energies (8 atoms, 338 k-points, bands at 154 k-points): 16 s on 16 vCPUs (Intel Xeon).", "Our DFT code, r²SCAN single point with density of states (8 atoms, 108 k-points, 864-point k-mesh for the density of states): 20 s on 4 vCPUs (Intel Xeon).", "Our DFT code, r²SCAN+SOC single point with density of states (8 atoms, 108 k-points, 864-point k-mesh for the density of states): 20 s on 16 vCPUs (AMD EPYC).", "Together these used 35 vCPU-minutes."]}}